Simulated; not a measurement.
{"formula": "Sr2MnIr3Ge4", "space_group": "P-4m2", "property": "magnetic ground state among collinear orders", "method": {"name": "r²SCAN", "program": "dft", "known_error": "On metals of V to Ni other than oxides and halides in our tests, it told rightly whether a magnet has a net moment or is an antiferromagnet in 82 of 96, made strong magnets' net moments 14% too large on average, and gave moments to 13 of 22 that have no magnetic order. Its competing phases and elements may have used any of our builds. Put on one zero, their energies agreed within 0.13 meV per atom in nine of ten, but about one magnetic run in fifty ended in another state."}, "notes": ["The moments are spins alone, and a site's is that within a sphere whose radius is about 0.4 of its atom's shortest bond.", "A label such as Ir1 counts that element's sites, in the structure's order.", "The values with spin–orbit coupling rest on a further run, with no atom moved and the spins started along c. All the others leave it out.", "Plain r²SCAN's moments in the antiferromagnetic metals that we tested were about right where the measured ones are large, but 1 to 2 μB too high where those are about 2 μB or less. Plain r²SCAN also gives moments, small or large, to many metals that have no magnetic order."], "caution": "Some of these results are doubtful; see the notes after them.", "values": {"magnetic_order": "antiferromagnetic", "kind_of_order_is_decided_in_this_method": true, "net_moment_μB_per_formula_unit": 0.0, "site_moments_μB": {"Mn": [3.61, -3.61], "Ir1": [0.17, -0.17], "Ge3": [0.1, -0.1]}, "with_spin_orbit": {"sizes_of_spin_moments_μB": {"Mn": 3.62, "Ir": {"from": 0.02, "to": 0.15}}}, "without_it_on_the_same_k_points": {"sizes_of_spin_moments_μB": {"Mn": 3.61, "Ir": {"from": 0.02, "to": 0.16}}}, "list_of_orders": [{"order": "the ground state's order (spins opposed in none of the Mn–Mn pairs at 4.28 Å and all at 10.42 Å)", "energy_meV_per_magnetic_atom": -3.1}, {"order": "parallel spins", "energy_meV_per_magnetic_atom": 0}, {"order": "spins opposed in none of the Mn–Mn pairs at 4.28 Å and half at 10.42 Å", "energy_meV_per_magnetic_atom": 0.0}, {"order": "spins opposed in 1/4 of the Mn–Mn pairs at 4.28 Å and none at 10.42 Å", "energy_meV_per_magnetic_atom": 6.6}, {"order": "spins opposed in all of the Mn–Mn pairs at 4.28 Å and none at 10.42 Å", "energy_meV_per_magnetic_atom": 178}]}, "structure": {"cell": {"a": 4.282, "c": 10.416}, "sites": [["Sr", "2g", 0, 0.5, 0.2536], ["Mn", "1a", 0, 0, 0], ["Ir", "1b", 0.5, 0.5, 0], ["Ir", "2g", 0, 0.5, 0.6224], ["Ge", "1c", 0.5, 0.5, 0.5], ["Ge", "1d", 0, 0, 0.5], ["Ge", "2g", 0, 0.5, 0.8678]], "relaxed_in": "r²SCAN", "starting_structure": "a calculated one from the Alexandria database"}, "ground_state": {"method": "r²SCAN", "program": "dft", "energy_above_hull_meV_per_atom": 95}, "notes_on_the_results": {"notes": ["By their coarse meshes of k-points, the list's energies can be several meV off.", "Spins are parallel out to 9.58 Å, and opposed in all of the Mn–Mn pairs at 10.42 Å and in all at 11.26 Å. The spins form alternating (001) layers, 10.4 Å apart.", "This is the lowest state found from eight collinear starts. The list's distances and energies, per Mn, are from rougher runs with fewer k-points, on the structure relaxed from parallel spins. With the full k-points, and relaxed only where that promised a gain, this state lies 4.5 meV per Mn below parallel spins. Relaxing this order promised next to no gain, so its structure is the one to which the parallel start relaxed. The list leaves out further states, from +9.1 up."]}}